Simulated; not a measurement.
{"formula": "Hf2TiNbO", "space_group": "P4/mmm", "property": "orbital make-up of the electronic states", "method": {"name": "r²SCAN, with Löwdin's projections of the states", "program": "our DFT code", "known_error": "In our tests on 61 crystals, our DFT code and VASP agreed within 0.05 eV on a centre and 1 point on a share nine times in ten, but another choice of orbitals often changes a share by 10 to 60% of itself, and typically moves a centre by 0.1 eV, or by 0.3 for an early metal's d and 0.7 for a metal's p."}, "notes": ["Our DFT code projects the states on free atoms' orbitals, made orthogonal by Löwdin's method, and our own script averages over energy, so counts and shares are approximate.", "A shell's centre is the mean energy of the middle 80% of its filled states, over all its element's atoms, and its marks are the means around their 10% and 90% points. Its count includes its share of the bonds, so a formally empty shell has one too.", "What a shell has below the lowest energy that is counted, as in the 2s bands of N, O and F, is left out, so its count can be short.", "Energies are from the Fermi level, and states are counted down to −12 eV. A shell may have gaps between its marks, so its centre is a mean and needn't be a level. Weight in a distant band can pull a mark far out, and the centre too.", "Densities of states are of both spins, and are converged to about 5%, except beside narrow peaks and in dips. Those at the Fermi level are averaged over about 0.1 eV, so beside a steep edge they take in its tail.", "The rest of the states lies in shells that aren't named, such as most elements' outer s, or in no orbital, as between the atoms. Most metals' empty p shells aren't projected on, so their neighbours' counts and shares take in part of that weight.", "These states are calculated without spin–orbit coupling, which would split Hf 5d."], "caution": "The crystal's structure or ground state is in some doubt; see the notes after the results.", "values": {"filled_shells": {"Hf 5d": {"electrons_per_atom": 2.9, "centre_eV": -1.97, "lower_mark_eV": -5.8, "upper_mark_eV": -0.5}, "Ti 3d": {"electrons_per_atom": 2.7, "centre_eV": -1.78, "lower_mark_eV": -6.2, "upper_mark_eV": -0.3}, "Nb 4d": {"electrons_per_atom": 4.4, "centre_eV": -1.54, "lower_mark_eV": -2.8, "upper_mark_eV": -0.4}, "O 2p": {"electrons_per_atom": 4.8, "centre_eV": -7.74, "lower_mark_eV": -8.6, "upper_mark_eV": -6.3}}, "states_at_the_fermi_level_per_eV_per_atom": 0.73, "mean_states_per_eV_per_atom_in_ranges_from_the_fermi_level": {"−1.5 to 0 eV": 0.85, "−0.3 to 0 eV": 0.68, "0 to 0.3 eV": 0.78, "0 to 1.5 eV": 0.89}, "shares_at_the_fermi_level_percent": {"Hf 5d": 33, "Ti 3d": 30, "Nb 4d": 23, "O 2p": 1, "the rest": 13}, "states_at_the_fermi_level_per_eV_per_atom_of_its_element": {"Hf 5d": 0.61, "Ti 3d": 1.12, "Nb 4d": 0.83, "O 2p": 0.023}}, "structure": {"cell": {"a": 4.507, "c": 4.048}, "sites": [["Hf", "2e", 0, 0.5, 0.5], ["Ti", "1a", 0, 0, 0], ["Nb", "1c", 0.5, 0.5, 0], ["O", "1b", 0, 0, 0.5]], "relaxed_in": "r²SCAN", "starting_structure": "a calculated one from the Alexandria database"}, "ground_state": {"method": "r²SCAN", "program": "our DFT code", "energy_above_hull_meV_per_atom": 93, "magnetic_order": "ferrimagnetic", "kind_of_order_is_decided_in_this_method": false}, "notes_on_the_results": {"notes": ["Within 1.5 eV of the Fermi level the density of states, per eV and atom and averaged over about 0.1 eV, is highest (1.25) at +1.10 eV. Within 1.5 eV of the Fermi level it is lowest (0.59) at +0.65 eV.", "The remaining notes are on the crystal's structure and ground state.", "The magnetic order is undecided, since the lowest states are too close to rank with confidence. DFT often gives a metal weak moments that the real one lacks, so this one's may not be real."]}, "run_times": {"this_property": ["Our DFT code, r²SCAN single point with density of states (5 atoms, 576 k-points, 3,600-point k-mesh for the density of states, spin-polarised): 25 s on 16 vCPUs (AMD EPYC)."]}}